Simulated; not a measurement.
{"formula": "In2SiS3", "space_group": "P-1", "property": "lattice thermal conductivity", "of": {"temperature_K": 600}, "method": {"name": "the phonons' Boltzmann equation by relaxation times, with three-phonon and isotope scattering, and wave-like tunnelling between branches, on forces from r²SCAN+rVV10", "program": "The DFT code and phono3py 4.13, with our own scripts for the force constants", "known_error": "In our tests near 300 K, some in PBEsol, crystals that were too anharmonic for this method or had imaginary modes came out at 0.3 to 4 times the measured value."}, "notes": ["The crystal is taken as perfectly ordered, and any mixing of its elements on one kind of site, as in a solid solution, would usually lower the conductivity, and greatly if their masses differ widely.", "An element's sites are numbered in the order in which the structure lists them.", "Wavevectors q are in the reciprocal axes of the conventional cell.", "The remaining notes are on the crystal's structure and ground state.", "The gap in r²SCAN+rVV10 is typically 20 to 30% too narrow, by our tests."], "caution": "Some of these results are doubtful; see the notes after them.", "structure": {"cell": {"a": 6.272, "b": 6.607, "c": 8.201, "alpha": 113.68, "beta": 93.75, "gamma": 101.52}, "sites": [["In", "2i", -0.0137, 0.1159, 0.3459], ["In", "2i", 0.2857, 0.738, 0.097], ["Si", "2i", 0.4506, 0.5716, 0.6821], ["S", "2i", 0.1219, 0.517, 0.724], ["S", "2i", 0.3246, 0.2708, 0.0784], ["S", "2i", 0.4984, 0.7499, 0.5097]], "relaxed_in": "r²SCAN+rVV10", "starting_structure": "a calculated one from the Alexandria database"}, "values": {"conductivity_W_per_m_K": null}, "ground_state": {"method": "r²SCAN+rVV10", "program": "dft", "energy_above_hull_meV_per_atom": 90, "magnetic_order": "none"}, "notes_on_the_results": {"notes": ["The conductivity isn't settled, since the fitted force constants give imaginary phonons, among them one of 8i cm⁻¹ at q = (1/6, −1/4, 7/12) (in the Brillouin zone of P-1), with 88% of its kinetic energy on In (71% on In1 and 17% on In2) and 11% on S, which may be the fit's error or a real instability.", "With the imaginary modes simply left out, phono3py gives 0.32 W/(m K) at 600 K, as a mean over directions, with principal values from 0.23 to 0.43. That is by relaxation times and tunnelling, and without four-phonon scattering. It may be far off, and counts as no value. In our test in DFT, five real crystals with modes of up to 110i cm⁻¹ came out at 0.3 to 1.9 times their measured conductivities.", "In its harmonic spectrum, by frozen waves, a mode at Γ or on the zone's boundary is too soft, beside the calculation's noise, to be sure of its frequency or that it's real.", "The remaining notes are on the crystal's structure and ground state.", "Another structure of this formula, one built by analogy with a form of Tl₂SiS₃, in space group P-1 too but with its atoms arranged differently, lies 6 meV per atom below the crystal."]}, "run_times": {"this_property": ["Drawing of randomly displaced supercells: 3 s on 4 vCPUs (Intel Xeon).", "r²SCAN+rVV10 single point, 146 runs: from 7 s (36 atoms, 6 k-points) to 21 s (60 atoms, 12 k-points) on 16 vCPUs (AMD EPYC), summing to 28 min.", "r²SCAN DFPT permittivity and Born charges with their ground state (12 atoms, 60 k-points, further k-points of its own for the field's response): 3.1 min on 4 vCPUs (Intel Xeon Platinum 8488C).", "phono3py, harmonic phonons, after a fit of force constants to given forces (12 atoms, 693 q-points): 2.2 min on 16 vCPUs (Intel Xeon).", "phono3py, phonon Boltzmann transport by relaxation times with three-phonon scattering, after a fit of force constants to given forces (12 atoms, 693 q-points): 5.0 min on 16 vCPUs (Intel Xeon).", "Together these used 9.7 vCPU-hours."]}}